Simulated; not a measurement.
{"formula": "AsI3", "space_group": "R-3", "property": "relaxed structure and ground state", "method": {"name": "optB86b-vdW", "program": "VASP 6.6.1", "in_general": "The crystal is relaxed with density functional theory in VASP, a plane-wave PAW code, using optB86b-vdW, a nonlocal van der Waals functional, with spin. DFT starts from a learned potential's guess (PET-MAD or PET-OMat) where that lies near the starting structure, and from the starting structure too where the guess goes far. A few collinear magnetic orders are tried wherever a moment survives, and the relaxation keeps the starting symmetry unless such an order lowers it. All this is at 0 K, for perfectly ordered crystals, without zero-point energy, spin–orbit coupling or a Hubbard U. VASP gives the energies, forces and stresses, and our own optimiser moves the atoms and the cell, with the stress corrected for the finite cutoff.", "caveats": ["Spin–orbit coupling, which is left out, may narrow this gap. In our tests on 207 iodides, pooled over methods from PBE and r²SCAN to hybrids and G₀W₀, it took 0.2 eV off the gap in the median, and up to 0.5."]}, "values": {"volume_Å3_per_atom": 36.76, "density_g_per_cm3": 5.15, "formation_energy_eV_per_atom": -0.188, "band_gap_eV": 1.95, "least_direct_gap_eV": 1.97, "magnetic_order": "none"}, "structure": {"cell": {"a": 7.114, "c": 20.132}, "sites": [["As", "6c", 0, 0, 0.1703], ["I", "18f", 0.0072, 0.3302, 0.7498]], "relaxed_in": "optB86b-vdW", "starting_structure": "a measured one from the Crystallography Open Database", "before_relaxation": {"space_group": "R-3", "cell": {"a": 7.208, "c": 21.436}, "sites": [["As", "6c", 0, 0, 0.1985], ["I", "18f", 0, 0.3182, 0.7489]]}}, "measured": ["Measured at an unlisted temperature: a = 7.208 Å and c = 21.436 Å (Trotter, Zeitschrift für Kristallographie 121, 81, 1965; COD 9008097). The relaxed volume is 8.5% smaller. In the measured cell, the relaxed fractional coordinates put every atom within 0.61 Å of its measured place."], "notes_on_the_results": {"notes": ["Relaxed AsI₃: space group R-3, 8 atoms in the primitive cell, 36.76 Å³ per atom, 5.15 g/cm³", "Neighbours: As has 6 I (3 at 2.83 and 3 at 2.94 Å) [AsI₆ octahedron]. I has 2 As at 2.83 and 2.94 Å (91° apart).", "The strongest bonds, judged by their lengths, form layers, and the shortest contact between those is I–I at 4.10 Å.", "DFT ends in this structure from a learned potential's guess, which lay near the starting structure.", "Formation energy: −0.188 eV per atom, from grey As (space group R-3m) and solid I₂ (space group Cmce).", "Magnetism: no moments survive from a start with parallel spins.", "Band gap (optB86b-vdW): 1.95 eV, indirect, from a point near k = (0.23, −0.17, 0.5) to a point near k = (0.29, −0.14, 0.26). At their nearest, the two edges' k-points lie 0.10 Å⁻¹ apart. The least direct gap is 1.97 eV, at a point near k = (0.29, −0.16, 0.32). Spin–orbit coupling, which is left out, may narrow this gap. In our tests on 207 iodides, pooled over methods from PBE and r²SCAN to hybrids and G₀W₀, it took 0.2 eV off the gap in the median, and up to 0.5. Here k is in the reciprocal axes of the conventional cell."]}, "run_times": {"this_calculation": ["VASP, optB86b-vdW single point (8 atoms, 16 k-points, spin-polarised, light settings): 40 s on 16 vCPUs (AMD EPYC).", "The learned potential PET-OMat, finite-difference Hessian to precondition DFT's relaxation, 3 runs (8 atoms): 7 to 8 s each on 4 vCPUs (AMD EPYC), summing to 23 s.", "VASP, optB86b-vdW relaxation, 3 runs (8 atoms): from 72 s (16 k-points, 3 steps) to 4.0 min (16 k-points, 10 steps) on 16 vCPUs (AMD EPYC), summing to 7.8 min.", "VASP, optB86b-vdW single point with band energies (8 atoms, 50 k-points, bands at 185 k-points): 5.1 min on 16 vCPUs (AMD EPYC).", "Together these used 3.6 vCPU-hours."]}}